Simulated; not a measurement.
{"formula": "Rb3NpGe2O8", "space_group": "C2/m", "property": "band gap", "method": {"name": "HSE06, without phonons or spin–orbit coupling", "program": "dft", "known_error": "We have no test on such magnets, and in our tests on four magnetic dioxides of actinides HSE06 missed the measured gap by 0.3 eV on average."}, "notes": ["The least direct gap is taken within one spin.", "Spin–orbit coupling, which is left out, splits a partly filled f shell, and may change this gap markedly.", "Coordinates of k are in the reciprocal axes of the conventional cell.", "The remaining notes are on the crystal's structure and ground state.", "A partly filled 5f shell has several states in r²SCAN, and a calculation can end in one that is up to 0.1 eV per atom above the lowest, with another gap and another ranking of the magnetic orders. An order of the 5f electrons can distort a crystal far more here than it really does: in our tests it strained a cubic one by 3.5%.", "The ground state's moments on neptunium are the spins alone, without the orbital moments that spin–orbit coupling brings. The real moments on neptunium, and their order, may be quite different, or they may vanish.", "r²SCAN puts the filled 5f levels of neptunium too high and the empty ones too low, so the real gap may be much wider than r²SCAN's, as it was by 1.5 to 2 eV in our tests of three dioxides.", "r²SCAN can choose the wrong magnetic order, or give one to a crystal that really has none."], "caution": "The crystal's structure or ground state is in some doubt; see the notes after the results.", "structure": {"cell": {"a": 9.752, "b": 5.864, "c": 8.493, "beta": 90.55}, "sites": [["Rb", "2a", 0, 0, 0], ["Rb", "4i", 0.3092, 0, 0.213], ["Np", "2c", 0, 0, 0.5], ["Ge", "4i", 0.344, 0, 0.7076], ["O", "4i", 0.2064, 0, 0.5662], ["O", "4i", 0.2793, 0, 0.8928], ["O", "8j", 0.0511, 0.2572, 0.325]], "relaxed_in": "r²SCAN", "starting_structure": "a calculated one from the Alexandria database"}, "values": {"band_gap_eV": 3.23, "gap_type": "indirect, but nearly direct", "valence_top_at": "zone-boundary point k = (1, 0, −0.5)", "conduction_bottom_at": "zone-boundary point k = (0, 0, 0.5)", "least_direct_gap_eV": 3.24, "least_direct_gap_at": "zone-boundary point k = (1, 0, −0.5)", "band_gap_with_spin_orbit_eV": null}, "ground_state": {"method": "r²SCAN", "program": "dft", "energy_above_hull_meV_per_atom": 39, "band_gap_eV": 1.15, "band_gap_with_spin_orbit_eV": 0.9, "magnetic_order": "ferromagnetic", "kind_of_order_is_decided_in_this_method": false}, "notes_on_the_results": {"notes": ["Both edges belong to the majority spin.", "HSE06 with spin–orbit coupling isn't set up here for magnets. The change that the coupling makes in r²SCAN would leave a gap of 2.98 eV, but what it does to this partly filled shell there needn't hold in HSE06.", "The remaining notes are on the crystal's structure and ground state.", "The crystal's relaxation began in space group P-3m1 with 14 atoms in the primitive cell, and didn't keep that symmetry.", "The magnetic order is undecided, since an order that lay near or below parallel spins in rougher runs has no final run on this structure."]}, "run_times": {"this_property": ["HSE06 single point with band energies, 2 runs (14 atoms, 36 k-points, bands at 3 k-points, spin-polarised): 3.4 to 3.8 min each on 16 vCPUs (Intel Xeon).", "PBEsol+U single point, 2 runs (14 atoms, 16 k-points, spin-polarised): 7 to 11 s each on 4 vCPUs (Intel Xeon).", "PBEsol+U search for the lowest filling of the orbitals (14 atoms, 16 k-points, spin-polarised, light settings): 30 s on 4 vCPUs (Intel Xeon).", "Together these used 2.0 vCPU-hours."]}}